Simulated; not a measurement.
{"formula": "CaYIrGa", "space_group": "Amm2", "property": "plasma frequency and Fermi velocity", "method": {"name": "r²SCAN", "program": "The DFT code and BoltzTraP2 26.3.1", "known_error": "In our tests on 28 metals, its plasma frequencies missed the measured ones by 13% in the median and were mostly too high, most of all in the magnets Fe and FeSn, at 1.7 and 2.6 times the measured."}, "notes": ["BoltzTraP2 interpolated the bands from 347 irreducible k-points. The sums over the Fermi surface are at 300 K, without spin–orbit coupling. The plasma frequency is Drude's, unscreened. All electrons are taken to have one mean free path λ, which isn't calculated. Correlations that make electrons heavier are left out."], "structure": {"cell": {"a": 4.034, "b": 4.105, "c": 11.208}, "sites": [["Ca", "2a", 0, 0, 0], ["Y", "2b", 0.5, 0, 0.2886], ["Ir", "2a", 0, 0, 0.7232], ["Ga", "2b", 0.5, 0, 0.5883]], "relaxed_in": "r²SCAN", "starting_structure": "a calculated one from the Alexandria database"}, "values": {"plasma_frequency_eV": 3.52, "rms_fermi_velocity_1e5_m_per_s": 4.17, "resistivity_times_mean_free_path_1e-16_ohm_m2": 17.4, "lowest_plasma_frequency_eV": 3.37, "highest_plasma_frequency_eV": 3.78, "resistivity_times_mean_free_path_along_best_axis_1e-16_ohm_m2": 16.2, "resistivity_times_mean_free_path_along_worst_axis_1e-16_ohm_m2": 18.5}, "ground_state": {"method": "r²SCAN", "program": "dft", "energy_above_hull_meV_per_atom": 70, "magnetic_order": "none"}, "notes_on_the_results": {"notes": ["The plasma frequency is 3.78 eV along a, 3.39 along b and 3.37 along c, with a root mean square of 3.52. On their own k-mesh, these sums have 0.63 states per eV and atom at the Fermi level.", "The resistivity times λ is 16.2 × 10⁻¹⁶ Ω m² along a, 17.8 along b and 18.5 along c, with a harmonic mean of 17.4."]}, "run_times": {"this_property": ["r²SCAN single point with band energies, 3 runs (4 atoms, 480 k-points): from 30 s (bands at 156 k-points) to 50 s (bands at 320 k-points) on 4 vCPUs (AMD EPYC), summing to 1.9 min.", "BoltzTraP2, band interpolation and Boltzmann transport, 2 runs (4 atoms, 4 bands): 6 s (156 irreducible k-points) and 6 s (347 irreducible k-points) on 4 vCPUs (AMD EPYC).", "Together these used 8.2 vCPU-minutes."]}}